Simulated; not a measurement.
{"material": "amorphous Sn₆₉Si₂₃In₈ oxide", "nominal_atomic_percent": {"In": 2.7, "O": 66.22, "Si": 7.77, "Sn": 23.31}, "how_its_cells_were_made": "The learned potential PET-MAD-S 1.6 cooled 6 melts of about 99 atoms (starting temperature 3400 to 3900 K) at 75 to 85 K/ps, with its pressure corrected to DFT's, to 45% of their starting temperature, and then to 300 K in a few ps. VASP, in r²SCAN+rVV10 without spin, then relaxed each glass's atoms and volume at 0 K. Springs kept the hot anions from pairing. So fast a quench leaves more disorder than a real glass has, and the composition may really crystallise or unmix.", "cell": "Number 3 of 6. One cell's values scatter about the glass's.", "atoms_in_the_cell": {"In": 2, "O": 65, "Si": 8, "Sn": 23}, "structure": {"method": "A learned potential's quench, last relaxed in r²SCAN+rVV10 by our DFT code.", "cubic_cell_side_angstrom": 11.086, "positions_angstrom": {"In": [[1.47, 7.37, 2.7], [5.31, 10.07, 1.33]], "O": [[4.08, 10.03, 10.6], [5.74, 9.05, 3.05], [0.41, 5.62, 2.02], [2.62, 3.85, 2.31], [1.01, 7.73, 4.87], [4.62, 5.04, 7.97], [2.03, 10.84, 4.88], [8.04, 9.0, 7.65], [9.43, 0.88, 7.26], [8.53, 2.63, 8.79], [3.52, 7.47, 9.97], [3.47, 11.03, 1.91], [1.82, 1.07, 0.3], [2.83, 7.81, 7.52], [0.96, 2.06, 6.85], [8.24, 5.44, 8.57], [4.19, 5.97, 1.23], [7.64, 11.06, 10.07], [4.69, 10.83, 4.8], [0.63, 10.3, 2.78], [9.83, 6.85, 7.06], [1.05, 4.04, 4.69], [6.8, 0.12, 7.41], [9.55, 5.02, 10.82], [0.49, 1.92, 9.39], [2.8, 4.73, 10.02], [0.48, 3.2, 0.79], [6.46, 9.12, 5.58], [1.98, 10.38, 9.26], [6.39, 0.72, 1.25], [10.49, 7.81, 2.63], [0.65, 9.1, 0.4], [6.57, 5.5, 6.16], [9.18, 9.66, 0.86], [10.97, 4.5, 8.2], [3.18, 2.61, 8.08], [1.51, 1.69, 3.03], [9.76, 7.52, 10.69], [7.47, 1.57, 4.93], [9.03, 3.38, 6.28], [2.89, 8.28, 1.37], [2.86, 6.21, 3.79], [5.93, 3.04, 6.99], [10.28, 9.78, 9.38], [10.72, 0.86, 4.64], [4.0, 8.35, 5.01], [2.15, 5.42, 6.8], [3.31, 10.99, 7.14], [5.5, 7.99, 0.59], [9.38, 9.29, 4.69], [9.13, 5.96, 4.67], [4.12, 2.42, 0.07], [4.21, 4.45, 5.41], [8.09, 7.03, 1.93], [8.02, 2.65, 0.6], [6.12, 3.07, 9.8], [0.8, 6.94, 9.34], [5.89, 5.57, 3.37], [6.61, 4.8, 0.48], [4.94, 2.86, 2.57], [5.43, 9.02, 8.05], [9.76, 3.37, 3.02], [3.37, 1.94, 5.34], [10.28, 0.87, 0.26], [8.81, 0.4, 2.66]], "Si": [[0.96, 0.39, 3.86], [0.4, 1.86, 11.06], [5.22, 9.29, 4.55], [3.4, 0.35, 5.53], [5.39, 4.51, 6.61], [10.27, 9.08, 10.81], [6.62, 9.57, 7.11], [3.95, 7.38, 0.47]], "Sn": [[8.73, 10.61, 8.54], [4.26, 3.6, 9.42], [8.5, 5.35, 6.46], [7.92, 4.05, 10.09], [9.14, 1.87, 4.05], [9.8, 9.71, 2.81], [0.62, 3.72, 2.77], [2.46, 6.14, 8.72], [10.16, 6.13, 9.05], [6.29, 6.41, 1.66], [10.34, 2.7, 7.83], [8.37, 0.64, 0.67], [7.53, 1.92, 6.88], [3.64, 9.28, 8.7], [10.13, 7.56, 5.16], [9.76, 6.31, 1.3], [6.01, 2.71, 0.85], [1.99, 1.02, 8.27], [3.13, 1.95, 1.78], [2.32, 3.47, 6.07], [2.72, 7.03, 5.64], [2.27, 10.19, 0.43], [4.14, 4.73, 3.26]]}}, "density": {"method": "The volume that VASP's r²SCAN+rVV10 gave after the learned potential's quench.", "known_error": "It was 4% from the measured density (root mean square) in 45 oxide glasses and dense films.", "g_per_cm3": 5.15}, "thermal_conductivity": {"method": "Calculated by the harmonic theory of Allen and Feldman, in r²SCAN+rVV10 without spin, by our plane-wave PAW DFT code. That relaxed the cell's atoms again at its volume, to 0.003 eV/Å, and found its force constants by perturbation theory, at 500 eV and Γ. They were interpolated to 4×4×4 wavevectors, with the long-ranged forces of the Born charges. A mode's diffusivity sums its couplings to the others by the heat flux, and we gave that sum's delta function a Gaussian's standard deviation of 1.2 meV, which is four spacings of the lower half of the modes. The modes have Bose–Einstein statistics, and the structure is frozen at every temperature. Anharmonicity, the long free paths of sound waves, any electrons' heat and a film's interfaces are left out.", "known_error": "It usually reads low, and it failed its check on films. For about 55 bulk oxide glasses at room temperature, it gave a median 0.8 of the measured value, and 0.65 to 1.1 for eight in ten. About a quarter of those were measured as diffusivities, which we multiplied by our own heat capacities. For 19 oxide and nitride films the median was 0.8 too, but that range was 0.5 to 1.6, and it predicted the changes between one laboratory's films no better than assuming none. In–Zn and In–Ga–Zn oxides read 0.45 to 0.75, and no oxide of Hf or Zr could be checked. Other temperatures are nearly unchecked, and the cold values can be much lower still, as Si₃N₄'s was at 100 K.", "at_300_k_w_per_m_k": 0.551, "along_x_y_and_z_at_300_k_w_per_m_k": [0.545, 0.535, 0.573], "by_temperature_w_per_m_k": {"100 K": 0.331, "150 K": 0.421, "200 K": 0.48, "250 K": 0.521, "300 K": 0.551, "400 K": 0.588, "500 K": 0.609, "600 K": 0.622}}, "dielectric_response": {"method": "Perturbation theory in r²SCAN+rVV10 by our DFT code, on a shifted 2×2×2 mesh, with the ions' part from the harmonic modes at Γ. One soft mode can dominate that part in a cell.", "known_error": "These weren't themselves checked against measurements. In 356 oxide cells both constants were a median 2% above those of a method in VASP, whose static constant erred by about 25% against measured oxides. That one was 1.6 to 1.8 times too high for five of nine films with much La or Zr, and only 0.4 to 0.6 of the four highest measured constants, those of Nb₂O₅, SrTa₂O₆, LaLuO₃ and a bismuth borate.", "electronic_dielectric_constant": 3.46, "static_dielectric_constant": 10.3, "mean_born_charges_e": {"In": 3.29, "O": -1.87, "Si": 3.34, "Sn": 3.85}}, "run_times": ["r²SCAN+rVV10 relaxation, perturbation theory with a field and Allen–Feldman sums in our DFT code (98 atoms): 550 s on 16 vCPUs (AMD EPYC)."]}